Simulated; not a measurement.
{"formula": "V4W3Mo4", "space_group": "C2/m", "property": "optical response and colour of a metal", "method": {"name": "r²SCAN", "program": "dft", "known_error": "In our tests on 21 metals, its reflectance near 633 nm missed the measured one by 4 percentage points in the median, but by 19 to 28 in copper, TiN and AuAl₂, and in an earlier test by 38 in VN."}, "notes": ["The spectrum is that of independent particles, without local fields or spin–orbit coupling. The free electrons' damping isn't calculated, but taken as 0.1 eV. The transitions between bands are smeared by 0.1 eV, and their lifetimes, which would smooth peaks and dips, are left out.", "A reflectance is a flat surface's at normal incidence, and the colour is that of its mirror reflection in daylight. They and ε are means over polarisations. The film is free-standing and has that mean ε, and the sunlight is AM1.5G. The sphere is far smaller than the wavelength, and a value for a range is a mean over photon energy.", "The lowest plasmon is taken as the first energy at which ε₁ rises through zero with an ε₂ under 2, or under 5 if that zero is sharp. The strongest peak of energy loss can lie far higher. Over 8 eV ε₁ often grazes zero, so the plasmon can be many eV wide, and another zero could have counted. Its energy hasn't been tested against measurement."], "values": {"unscreened_plasma_energy_of_free_electrons_eV": 5.89, "least_unscreened_plasma_energy_over_polarisations_eV": 5.18, "polarisation_of_plasmon_and_onset": "in the direction in which the crystal conducts best", "lowest_plasmon_eV": 10.86, "interband_onset_eV": null, "reflectance_percent": {"450 nm": 57, "550 nm": 57, "633 nm": 59, "650 nm": 59}, "permittivity_at_633_nm": {"ε1": -1.3, "ε2": 26}, "interband_ε2": {"0.5 eV": 93, "0.75 eV": 51, "1 eV": 41, "1.25 eV": 39, "1.5 eV": 32, "2 eV": 25, "3 eV": 21, "5 eV": 19}, "plasmonic_quality_−ε1/ε2_at_633_nm": 0.05, "colour_CIELAB": {"L*": 80, "a*": 1, "b*": 1, "C*": 1}, "sunlight_absorbed_by_an_opaque_piece_percent": 35, "daylight_through_a_10_nm_film_percent": 16, "width_of_hyperbolic_range_eV": 0.0, "absorption_of_a_small_sphere_in_water_um2_per_um3": {"400 to 700 nm": 11, "700 to 1350 nm": 3.9}, "mean_interband_ε2_from_800_to_2500_nm": 46}, "structure": {"cell": {"a": 27.784, "b": 4.354, "c": 2.701, "beta": 93.78}, "sites": [["V", "4i", 0.1819, 0, 0.4601], ["V", "4i", 0.4556, 0, 0.6334], ["W", "2a", 0, 0, 0], ["W", "4i", 0.3637, 0, 0.914], ["Mo", "4i", 0.0909, 0, 0.7262], ["Mo", "4i", 0.2729, 0, 0.1802]], "relaxed_in": "r²SCAN", "starting_structure": "a calculated one from the Alexandria database"}, "ground_state": {"method": "r²SCAN", "program": "dft", "energy_above_hull_meV_per_atom": 15, "magnetic_order": "none"}, "notes_on_the_results": {"notes": ["The free electrons' plasma energy is 5.89 eV (6.9 along c, 5.5 along b and 5.2 along a). The plasmon is given for light polarised in the direction in which the crystal conducts best. That polarisation's ε₁ first rises through zero at 1.98 eV, but with an ε₂ of 24 that is too damped to count as a plasmon. The lowest zero that is sharp, or has little loss, is the plasmon at 10.86 eV.", "For light polarised in the direction in which the crystal conducts best, the ε₂ of the transitions between bands is already over 1 at 0.3 eV, the lowest energy that is looked at, so no onset is given. A clear window, in which it stays under 1 just above the plasmon, is looked for only where the plasmon lies under 5 eV.", "At 633 nm, depending on the polarisation, the reflectance runs from 57 to 60%, a contrast of 2 points by the unrounded values.", "The absorption of a small sphere of it in water has no strong, clear peak between 0.5 and 5 eV, but rises to 24 μm² per μm³ by 5 eV. The sphere's plasmon needs ε₁ near −3.5 and a small ε₂.", "From 1.98 eV to 2.14 eV, ε₁ is negative for one polarisation and positive for another, and that is the widest of several such stretches. But to count as hyperbolic it has to be larger in size than ε₂ in both, and no such range is 0.05 eV wide. Within that stretch it comes nearest at 2.04 eV, where ε is −0.99 + 26i nearly perpendicular to the bc plane and 0.99 + 25i at 10° from c."]}, "run_times": {"this_property": ["r²SCAN single point with independent-particle optics (11 atoms, 384 k-points, 96-point k-mesh for the optics, 184 bands, k·p interpolation between the k-points): 69 s on 16 vCPUs (AMD EPYC)."]}}